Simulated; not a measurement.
{"formula": "Cu2CdSnSeS3", "space_group": "Cm", "property": "infrared spectrum", "method": {"name": "r²SCAN, from the harmonic vibrations at Γ and the Born charges", "program": "dft", "known_error": "In our tests of r²SCAN on 200 measured infrared and Raman lines of 41 crystals, half of the frequencies were within 1.6% and nine in ten within 7%, soft ones worst, but no intensity was compared with a measurement."}, "notes": ["By symmetry, the optical modes are 12A′ + 9A″, seen in both Raman and infrared spectra.", "Only a few kinds of bond are examined in naming a mode's motion, so it may also stretch others.", "The lines are at their harmonic, transverse frequencies. Stability away from Γ wasn't calculated. Intensities are areas, averaged over directions and for a mole of the formula as it's written. A relative one has the largest as 100. Brackets give the direction of the field that is absorbed. Only the main shares of the kinetic energy are given.", "The values leave out spin–orbit coupling.", "The remaining notes are on the crystal's structure and ground state.", "r²SCAN puts Cu's and Ag's filled d levels too high, so such a compound's gap is typically 0.6 to 1.1 eV too narrow, and can close."], "caution": "Some of these results are doubtful; see the notes after them.", "values": {"infrared_active_lines": 21, "strongest_line_cm-1": null}, "structure": {"cell": {"a": 7.983, "b": 7.986, "c": 6.79, "beta": 125.66}, "sites": [["Cu", "4b", 0, 0.2354, 0], ["Cd", "2a", 0.4931, 0, 0.4782], ["Sn", "2a", 0.9869, 0, 0.4844], ["Se", "2a", 0.3792, 0, 0.773], ["S", "2a", 0.8859, 0, 0.7622], ["S", "4b", 0.3524, 0.2596, 0.2079]], "relaxed_in": "r²SCAN", "starting_structure": "a calculated one from the Open Quantum Materials Database"}, "ground_state": {"method": "r²SCAN", "program": "dft", "energy_above_hull_meV_per_atom": 17, "magnetic_order": "none"}, "notes_on_the_results": {"notes": ["In r²SCAN the least direct gap is only 0.23 eV, under our limit of 0.3 eV, below which the response to a field may not be converged. So the spectrum's numbers are only as calculated, and none but the number of lines counts as a value.", "The second strongest line, at 264 cm⁻¹, is 87% as strong as the strongest, so a small error could make them change places.", "The Born charges, as means over directions and each element's atoms, are 0.98 for Cu, 2.35 for Cd, 3.05 for Sn, −1.62 for Se and −1.91 for S. A line's dipole needn't follow from the mean Born charges, since their principal values run from −2.28 to −1.02 for Se and from −2.75 to −1.11 for S.", "The highest longitudinal wave lies at 343 cm⁻¹."]}, "run_times": {"this_property": ["r²SCAN DFPT Γ-point phonons, permittivity and Born charges with their ground state (8 atoms, 245 k-points, 10×10×10 k-mesh for the density and further k-points of its own for the field's response): 2.6 min on 16 vCPUs (AMD EPYC)."]}}